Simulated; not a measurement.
{"formula": "CoCuSn4", "space_group": "P4/mmm", "property": "Mössbauer parameters", "of": {"nucleus": "119Sn"}, "method": {"name": "r²SCAN", "program": "dft", "known_error": "In our tests its isomer shifts missed 27 measured ones by 0.12 mm/s on average, and its splittings were typically a quarter off, and too large for tin(II)."}, "notes": ["The parameters are for atoms at rest. Velocities are for the γ ray of 23.87 keV. The splitting has the sign of eQVzz, for the excited level's tabulated quadrupole moment Q of −132 mb (Stone, IAEA, INDC(NDS)-0833, 2021).", "The hyperfine field rests on the calculated magnetic order, leaves out its orbital and dipolar parts, and isn't given as a value. At Sb in Pd₂MnSb it was 15% too large (Phys. Rev. C 13, OSTI 7362589).", "The isomer shift is against CaSnO₃ or SnO₂, from the density at the nucleus by a straight line that is fitted to the measured shifts of 27 sites. How well it ranks similar crystals hasn't been tested.", "Spin–orbit coupling is left out, which can move the gradients at and beside Sn. In our tests it moved some heavy elements' by next to nothing, and Bi's in Bi₂Se₃ by over half.", "The gradients are those of the magnetic state, whose order, uneven filling of the orbitals or slight distortion can give a site a gradient or an asymmetry that the structure's symmetry forbids.", "Where the asymmetry is near 1, the signs and Vzz's axis say little.", "The remaining notes are on the crystal's structure and ground state.", "r²SCAN puts the magnetic metals Cr, Fe and Co too low in energy beside many of their compounds, so one that has been made can seem unstable, most of all where that element is among its competing phases. r²SCAN puts grey tin, the reference for Sn, about 0.1 eV per atom too far below white tin, the metal (against the real difference in Mehl et al., arXiv:2010.07168). So a metal's formation energy can be about 0.1 eV too high for each Sn atom, as our fit to measured intermetallics also finds, with a wide scatter. That changes its energy above the hull only where elemental Sn is a competing phase."], "caution": "The crystal's structure or ground state is in some doubt; see the notes after the results.", "structure": {"cell": {"a": 4.442, "c": 6.283}, "sites": [["Co", "1a", 0, 0, 0], ["Cu", "1d", 0.5, 0.5, 0.5], ["Sn", "4i", 0, 0.5, 0.2434]], "relaxed_in": "r²SCAN", "starting_structure": "a calculated one from the Alexandria database"}, "values": {"sites": {"Sn": {"isomer_shift_mm_per_s": 2.04, "quadrupole_splitting_mm_per_s": 0.68, "Vzz_1e21_V_per_m2": -7.29, "asymmetry": 0.91, "Vzz_axis": "at right angles to c", "contact_hyperfine_field_T": null}}}, "ground_state": {"method": "r²SCAN", "program": "dft", "energy_above_hull_meV_per_atom": 68, "magnetic_order": "antiferromagnetic"}, "notes_on_the_results": {"notes": ["At Sn the calculation gives a contact hyperfine field of zero.", "By Löwdin's projections, Sn's valence shell holds 1.48 s and 2.68 p electrons, of which the p orbital along the axis of Vzz holds 0.92 electrons, and the two across it 0.88 each on average. These counts move charge from anions to cations, so they compare only between sites with like neighbours, and to about 0.03 electron. In our tests an imbalance of under 0.2 electron followed the gradient poorly. In a few test crystals an s electron was worth about +3.6 mm/s of shift, and a p electron −0.4.", "The remaining notes are on the crystal's structure and ground state.", "DFT often gives a metal weak moments that the real one lacks, so this one's may not be real."]}, "run_times": {"this_property": ["r²SCAN single point with electric field gradients, 2 runs (12 atoms, spin-polarised): 20 s (360 k-points) and 41 s (686 k-points) on 16 vCPUs (AMD EPYC).", "r²SCAN single point (12 atoms, 360 k-points, spin-polarised): 34 s on 16 vCPUs (AMD EPYC).", "Together these used 25 vCPU-minutes."]}}